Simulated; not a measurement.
{"formula": "BiOBr", "space_group": "P4/nmm", "property": "the electronic and static permittivities, Born charges and optical vibrations at Γ", "method": {"name": "the dielectric response, starting from the crystal as relaxed in r²SCAN+D3", "program": "our DFT code", "run_in": "r²SCAN+D3", "as_run": ["Our DFT code calculated the response to a field and the vibrations at Γ by perturbation theory in r²SCAN+D3, for the relaxed crystal. The k-mesh may be coarse for the vibrations. It wasn't refined further, since a small error in their forces would change the static permittivity by under 4%."], "by_quantity": ["birefringence: r²SCAN+D3, of the electrons alone, at long wavelengths; in size", "refractive index: r²SCAN+D3, of the electrons alone, at long wavelengths"], "in_general": "Perturbation theory gives the electronic permittivity and, except in most magnets, the Born charges. Where it can't take the ground state's functional, another stands in. Harmonic vibrations give the ions' part. Against measurements, r²SCAN's electronic permittivity was typically 5% off (HSE06's 2%), at worst 31% high or 66% low, and the top frequency 3%. Across 120 crystals, r²SCAN's static permittivity was typically 4% off below 20, and 21% above. Our DFT code gives the electrons' response and force constants. A repeat uses VASP. Our own scripts take slopes where runs give only forces or Berry phases, impose symmetry and sum rules, find the modes, and apply Gonze and Lee's formulas."}, "caution": "Some of these results are doubtful; see the notes after them.", "structure": {"origin_choice": 2, "cell": {"a": 3.918, "c": 8.202}, "sites": [["Bi", "2c", 0.25, 0.25, 0.1519], ["O", "2a", 0.75, 0.25, 0], ["Br", "2c", 0.25, 0.25, 0.6586]], "relaxed_in": "r²SCAN+D3", "starting_structure": "a measured one from the Crystallography Open Database"}, "values": {"electronic_permittivity": 6.0, "static_permittivity": 46.4, "refractive_index": 2.45, "birefringence": 0.374, "lowest_optical_vibration_at_Γ_in_cm⁻¹": 60, "highest_vibration_at_Γ_without_the_longitudinal_shift_in_cm⁻¹": 474, "highest_vibration_at_Γ_with_the_longitudinal_shift_in_cm⁻¹": 527}, "notes_on_the_results": {"notes": ["Our DFT code calculated the response to a field and the vibrations at Γ by perturbation theory in r²SCAN+D3, for the relaxed crystal. The k-mesh may be coarse for the vibrations. It wasn't refined further, since a small error in their forces would change the static permittivity by under 4%.", "Electronic permittivity ε∞, with the ions held: 6.60 in the plane of a and b and 4.82 along c, with a mean of 6.00. Well below the gap and above the vibrations, the mean gives a refractive index of 2.450, and the birefringence is 0.374, with the lower index for a field along c.", "Born charges in e, as means over directions: Bi +4.89 (principal values +3.30, +5.68 and +5.68), O −3.08 (principal values −3.54, −3.54 and −2.15), Br −1.81 (principal values −2.13, −2.13 and −1.15).", "Static permittivity, with the ions free and the cell held: 65.2 in the plane of a and b and 8.81 along c, with a mean of 46.4. Of the 40.4 that the ions add to the mean, 33.6 comes from the vibration at 60 cm⁻¹ (kinetic energy 70% Br and 29% Bi) and 5.48 from that at 270 cm⁻¹ (94% O). The polar vibrations' mean frequency, weighted by what each adds and taken over inverse squares, is 65 cm⁻¹.", "Optical vibrations at Γ, without the longitudinal shift, in cm⁻¹: 60* (×2), 66 (×2), 89 (×2), 105*, 115, 166, 270* (×2), 387, 434 (×2), 474*. Those marked * are infrared-active. The lowest one's kinetic energy is 70% Br and 29% Bi, and the highest one's 95% O. With the field that a long polar wave brings, the highest frequency in any direction is 527 cm⁻¹."]}, "run_times": {"this_calculation": ["Our DFT code, r²SCAN+D3 DFPT Γ-point phonons, permittivity and Born charges with their ground state (6 atoms, 128 k-points, 128-point k-mesh for the density and further k-points of its own for the field's response): 17 s on 16 vCPUs (AMD EPYC)."]}}